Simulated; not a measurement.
{"formula": "MoS2", "space_group": "P6_3/mmc", "property": "a dopant's or impurity's charge states, levels and formation energy", "of": {"defect": "Cl on S's site"}, "series": ["Guests on S's site in MoS2 (P6_3/mmc)", "Cl on S's site in different crystals"], "results": {"r²SCAN+rVV10": {"method": {"name": "r²SCAN+rVV10 supercell at one k-point, searched from several starting structures in PBEsol, corrected for its size, and set against HSE06's band edges, with the energies of the states that are stable or nearly so from a larger supercell of 114 atoms at four k-points", "program": "VASP 6.6.1 for the supercells and the alignment of the band edges, and our DFT code for the host's permittivities, gap in HSE06 and competing phases, with our own scripts for the search, the relaxations and the size correction", "known_error": "As it's run here, 16 levels of single donors were 0.12 eV from measured ones on average, or 39% of their mean depth. It gave no value for 4 more, which may be the harder ones. The tests of the method as it's run here weren't blind: the calculation, and our rules for which values count, were refined after results on those cases had been seen, though nothing was fitted to them. With earlier builds and no larger supercell, a blind test missed our pass mark on 20 donors, whose depths were 0.15 eV from measured ones on average (75% of the mean depth). Formation energies were checked only for 8 interstitial 3d metals in Si, and were 0.43 eV (16%) from measured ones on average, and mostly too low.", "formation_energies": "They are VASP's, all lowered by 0.02 eV, which is our DFT code's difference from it on single points at a charge of +1, each with its own elements. That is because VASP's PAW files here are lighter."}, "values": {"host_band_gap_in_HSE06_eV": 1.48, "stable_charges": [1, 0, -1], "transition_levels": [{"charges": "+1/0", "above_valence_band_eV": 1.03, "below_conduction_band_eV": 0.45}, {"charges": "0/-1", "above_valence_band_eV": 1.41, "below_conduction_band_eV": 0.07}], "formation_energy_with_fermi_level_at_valence_band_top_eV": {"+1": 0.42, "0": 1.45, "-1": 2.86}, "formation_energy_with_fermi_level_in_mid_gap_eV": 1.16, "growth_for_these_energies": {"favours_the_defect": "most", "chemical_potentials_from_elements_at_0_K_eV": {"Cl": -1.92, "S": -1.49}, "in_equilibrium_with": ["solid MoSCl from the Materials Project"]}, "unpaired_electrons": {"+1": 0, "0": 1, "-1": null}}, "bader_charges": {"method": "Bader's partition of r²SCAN+rVV10's density in our DFT code, on VASP's structures and spins, in units of e. They are usually much smaller than formal charges.", "by_the_cell's_charge": {"+1": {"guest": -0.49, "atom_that_it_replaces": -0.66, "nearest_neighbours": [{"element": "Mo", "count": 3, "mean_charge": 1.33, "in_the_perfect_crystal": 1.32}]}, "0": {"guest": -0.54, "atom_that_it_replaces": -0.66, "nearest_neighbours": [{"element": "Mo", "count": 3, "mean_charge": 1.3, "in_the_perfect_crystal": 1.32}]}, "−1": {"guest": -0.58, "atom_that_it_replaces": -0.66, "nearest_neighbours": [{"element": "Mo", "count": 3, "mean_charge": 1.26, "in_the_perfect_crystal": 1.32}]}}}, "second_code": {"method": "Our DFT code repeated the stable states in r²SCAN+rVV10 as single points on VASP's structures and spins, with its own PAW files and its own energies of the elements. It then searched each for a lower electronic state, with the spin free and the atoms held. The structures, the band edges, any change in a larger supercell and any hydrogen-like estimate are taken from the first calculation, so those aren't checked.", "levels_above_valence_band": {"(+1/0)": {"VASP_eV": 1.03, "dft_eV": 1.02, "difference_as_percent_of_the_gap": -0.1}, "(0/−1)": {"VASP_eV": 1.41, "dft_eV": 1.4, "difference_as_percent_of_the_gap": -0.6}}, "formation_energy_from_the_elements_in_mid_gap": {"VASP_eV": 0.75, "dft_eV": 0.73, "difference_as_percent": -2.5}, "search_by_charge": {"+1": "It found no state more than 0.05 eV lower.", "0": "It found no state more than 0.05 eV lower.", "−1": "It found no state more than 0.05 eV lower."}}, "g0w0": {"method": "Our DFT code ran G₀W₀ from r²SCAN, without spin–orbit coupling, on the host's own cell, with a k-mesh of 5×5×2, and on the defect's closed shells, with the supercell's 54 sites and one k-point. A closed shell's quasiparticle gives the level with the atoms held, and our own code corrects that for the cell's size, taking its charge as a point. It also adds the change that treating the layers as dielectric slabs makes to r²SCAN+rVV10's level in that cell. VASP's energy of the relaxation that follows is added where an electron leaves, and subtracted where one arrives. A level that takes several electrons at once is the mean of its steps. These levels weren't converged in the cell's size or checked against measurements, and a d or f level can depend strongly on the functional from which G₀W₀ starts.", "host's_gap_eV": 1.41, "levels": {"(+1/0)": {"r²SCAN+rVV10's_level_as_percent_of_HSE06's_gap": 69, "G₀W₀'s_level_above_its_valence_band_eV": 0.96, "as_percent_of_its_gap": 68, "steps": [{"from_charge": 1, "to_charge": 0, "G₀W₀'s_level_with_the_atoms_held_eV": 1.1, "r²SCAN+rVV10's_relaxation_energy_eV": 0.15, "change_in_a_larger_supercell_eV": 0.01}]}}}}, "HSE06": {"method": {"name": "HSE06 supercell at one k-point, with the atoms relaxed from where r²SCAN+rVV10 left them after a search in PBEsol, and corrected for its size, with r²SCAN+rVV10's changes of energy in a larger supercell of 114 atoms at four k-points", "program": "Our DFT code, after the semilocal runs in VASP 6.6.1, with our own scripts for the search, the relaxations and the size correction", "known_error": "As it's run here, 19 levels of single donors were 0.10 eV from measured ones on average, or 32% of their mean depth. It gave no value for 1 more, which may be the harder ones. The tests of the method as it's run here weren't blind: the calculation, and our rules for which values count, were refined after results on those cases had been seen, though nothing was fitted to them. With an earlier build of VASP, no larger supercell and the atoms held, a blind test missed our pass mark on 20 donors, whose depths were 0.13 eV from measured ones on average (59% of the mean depth)."}, "values": {"host_band_gap_eV": 1.35, "stable_charges": [1, 0, -1], "transition_levels": [{"charges": "+1/0", "above_valence_band_eV": 0.88, "below_conduction_band_eV": 0.47}, {"charges": "0/-1", "above_valence_band_eV": 1.3, "below_conduction_band_eV": 0.04}], "capture_of_a_carrier": {"check_of_the_relaxation_energy": {"method": "r²SCAN+rVV10 in VASP, on its own structures, corrected for each cell's size", "in_the_first_supercell_at_one_k_point_eV": 0.18, "in_114_atoms_with_four_k_points_eV": 0.21}, "charge_before": 0, "captures": "hole", "zero_phonon_line_eV": 0.88, "relaxation_energy_eV": 0.29, "mean_phonon_energy_meV": 28, "huang_rhys_factor": 10.2, "classical_barrier_to_nonradiative_capture_eV": 0.3, "emission_peak_if_radiative_eV": 0.59, "emission_width_at_300_K_eV": 0.3}}}, "DD-RSH-CAM": {"method": {"name": "DD-RSH-CAM supercell at one k-point, with the atoms relaxed from where r²SCAN+rVV10 left them after a search in PBEsol, and corrected for its size, with r²SCAN+rVV10's changes of energy in a larger supercell of 114 atoms at four k-points", "program": "Our DFT code, after the semilocal runs in VASP 6.6.1, with our own scripts for the search, the relaxations and the size correction", "known_error": "As it's run here, 20 levels of single donors were 0.15 eV from measured ones on average, or 50% of their mean depth, and mostly too deep. The tests of the method as it's run here weren't blind: the calculation, and our rules for which values count, were refined after results on those cases had been seen, though nothing was fitted to them. With an earlier build of VASP, no larger supercell and the atoms held, a blind test missed our pass mark on 17 donors, whose depths were 0.19 eV from measured ones on average (79% of the mean depth)."}, "values": {"host_band_gap_eV": 1.38, "stable_charges": [1, 0, -1], "transition_levels": [{"charges": "+1/0", "above_valence_band_eV": 0.87, "below_conduction_band_eV": 0.51}, {"charges": "0/-1", "above_valence_band_eV": 1.28, "below_conduction_band_eV": 0.1}], "capture_of_a_carrier": {"check_of_the_relaxation_energy": {"method": "r²SCAN+rVV10 in VASP, on its own structures, corrected for each cell's size", "in_the_first_supercell_at_one_k_point_eV": 0.18, "in_114_atoms_with_four_k_points_eV": 0.21}, "charge_before": 0, "captures": "hole", "zero_phonon_line_eV": 0.87, "relaxation_energy_eV": 0.3, "mean_phonon_energy_meV": 28, "huang_rhys_factor": 10.5, "classical_barrier_to_nonradiative_capture_eV": 0.28, "emission_peak_if_radiative_eV": 0.57, "emission_width_at_300_K_eV": 0.3}}}}, "formation_energy_from_the_elements_in_mid_gap": {"about": "The guest comes from its element at 0 K, and any atom that it replaces returns to its own, so no compound limits their chemical potentials. The Fermi level is in the middle of HSE06's gap, and each method has its own lowest charge there. The elements have r²SCAN's structures and magnetic orders in each method, but for weak moments and moves worth under 0.05 eV, and any change that r²SCAN found in a larger supercell is added in each. Unless it's noted otherwise, the r²SCAN and rev-vdW-DF2 values are VASP's, shifted by our DFT code's difference from it on single points in r²SCAN. The HSE06 value comes from the same code and supercells as its levels, with no dispersion forces. The rev-vdW-DF2 value comes from single points in VASP on r²SCAN's structures and spins, at each charge within 0.5 eV of the lowest in r²SCAN. HSE06's and rev-vdW-DF2's formation energies haven't been checked against measurements.", "r²SCAN+rVV10": {"program": "VASP, shifted towards our DFT code", "charge": 1, "energy_eV": 0.73}, "HSE06": {"program": "our DFT code", "charge": 1, "energy_eV": 1.06, "by_charge_with_fermi_level_at_valence_band_top_eV": {"+1": 0.39, "0": 1.27, "−1": 2.57}}, "rev-vdW-DF2": {"program": "VASP, shifted towards our DFT code", "charge": 1, "energy_eV": 0.82}, "agreement": {"on_the_sign": "they agree", "spread_eV": 0.33, "spread_as_percent_of_the_mean_size": 38}}, "explaining_quantities": {"about": "These are for the first supercell, and the charges that came out stable, except those whose energy is only an estimate. Each functional relaxes from the last one's structure, and stops once it's predicted to gain under 8 meV more (16 in r²SCAN, after its first step), so distances may be a few hundredths of an Å off its own minimum, or still the last one's. One k-point can split bonds that should be equal, by as much as 6% for a soft centre in a narrow gap, and so a splitting of that size doesn't show a real distortion. A guest's move off its site may be false too. Orbitals are Kohn–Sham ones at the supercell's one k-point, which misses the band edges, and count from that functional's own valence-band top with no correction for the cell's charge, so they aren't transition levels. The nearest atoms needn't all be bonded.", "host_band_edges_on_r²SCAN+rVV10's_structure_with_the_mean_potentials_aligned": {"r²SCAN+rVV10": {"valence_band_top_eV": 0.0, "conduction_band_bottom_eV": 1.02}, "HSE06": {"valence_band_top_eV": -0.29, "conduction_band_bottom_eV": 1.19}}, "host_static_permittivity_in_r²SCAN_principal_values": [5.8, 14.8, 14.8], "r²SCAN+rVV10": {"moments_and_shares": "within VASP's atomic spheres", "nearest_atoms_of_the_replaced_atom_Å": {"Mo": [2.4, 2.4, 2.4]}, "by_charge": {"+1": {"no_atom_moved_in_this_functional": true, "nearest_atoms_Å": {"Mo": [2.45, 2.45, 2.45]}, "guest_off_its_site_Å": 0.06, "largest_move_of_a_host_atom_Å": 0.03, "the_cell's_moment_μB": 0, "highest_filled_orbital": {"eV": -0.38, "percent_on_the_guest": 0}, "lowest_empty_orbital": {"eV": 0.78, "percent_on_the_guest": 6}}, "0": {"no_atom_moved_in_this_functional": true, "nearest_atoms_Å": {"Mo": [2.47, 2.47, 2.69]}, "guest_off_its_site_Å": 0.19, "largest_move_of_a_host_atom_Å": 0.11, "the_cell's_moment_μB": 1, "moment_on_the_guest_μB": 0.06, "highest_filled_orbital": {"eV": 0.68, "percent_on_the_guest": 9}, "lowest_empty_orbital": {"eV": 1.15, "percent_on_the_guest": 5}}, "-1": {"is_settled": false, "nearest_atoms_Å": {"Mo": [2.51, 2.62, 2.7], "S": [3.12]}, "guest_off_its_site_Å": 0.24, "largest_move_of_a_host_atom_Å": 0.1, "the_cell's_moment_μB": 2, "moment_on_the_guest_μB": 0.1, "highest_filled_orbital": {"eV": 1.07, "percent_on_the_guest": 6}, "lowest_empty_orbital": {"eV": 1.31, "percent_on_the_guest": 0}}}}, "HSE06": {"moments_and_shares": "Hirshfeld's and Voronoi's, in our DFT code", "nearest_atoms_of_the_replaced_atom_Å": {"Mo": [2.39, 2.39, 2.39]}, "by_charge": {"+1": {"no_atom_moved_in_this_functional": true, "nearest_atoms_Å": {"Mo": [2.44, 2.44, 2.44]}, "guest_off_its_site_Å": 0.06, "largest_move_of_a_host_atom_Å": 0.03, "the_cell's_moment_μB": 0, "highest_filled_orbital": {"eV": -0.42, "percent_on_the_guest": 0}, "lowest_empty_orbital": {"eV": 1.2, "percent_on_the_guest": 4}}, "0": {"nearest_atoms_Å": {"Mo": [2.46, 2.46, 2.73]}, "guest_off_its_site_Å": 0.22, "largest_move_of_a_host_atom_Å": 0.13, "the_cell's_moment_μB": 1, "moment_on_the_guest_μB": 0.09, "highest_filled_orbital": {"eV": 0.34, "percent_on_the_guest": 11}, "lowest_empty_orbital": {"eV": 1.61, "percent_on_the_guest": 5}}, "-1": {"nearest_atoms_Å": {"Mo": [2.5, 2.63, 2.7], "S": [3.12]}, "guest_off_its_site_Å": 0.24, "largest_move_of_a_host_atom_Å": 0.11, "the_cell's_moment_μB": 2, "moment_on_the_guest_μB": 0.16, "highest_filled_orbital": {"eV": 1.04, "percent_on_the_guest": 9}, "lowest_empty_orbital": {"eV": 1.64, "percent_on_the_guest": 0}}}}, "DD-RSH-CAM": {"moments_and_shares": "Hirshfeld's and Voronoi's, in our DFT code", "nearest_atoms_of_the_replaced_atom_Å": {"Mo": [2.39, 2.39, 2.39]}, "by_charge": {"+1": {"no_atom_moved_in_this_functional": true, "nearest_atoms_Å": {"Mo": [2.44, 2.44, 2.44]}, "guest_off_its_site_Å": 0.06, "largest_move_of_a_host_atom_Å": 0.03, "the_cell's_moment_μB": 0, "highest_filled_orbital": {"eV": -0.4, "percent_on_the_guest": 0}, "lowest_empty_orbital": {"eV": 1.23, "percent_on_the_guest": 4}}, "0": {"nearest_atoms_Å": {"Mo": [2.45, 2.45, 2.73]}, "guest_off_its_site_Å": 0.22, "largest_move_of_a_host_atom_Å": 0.13, "the_cell's_moment_μB": 1, "moment_on_the_guest_μB": 0.09, "highest_filled_orbital": {"eV": 0.3, "percent_on_the_guest": 11}, "lowest_empty_orbital": {"eV": 1.61, "percent_on_the_guest": 5}}, "-1": {"nearest_atoms_Å": {"Mo": [2.5, 2.62, 2.7], "S": [3.12]}, "guest_off_its_site_Å": 0.24, "largest_move_of_a_host_atom_Å": 0.11, "the_cell's_moment_μB": 2, "moment_on_the_guest_μB": 0.16, "highest_filled_orbital": {"eV": 0.98, "percent_on_the_guest": 9}, "lowest_empty_orbital": {"eV": 1.66, "percent_on_the_guest": 0}}}}}, "structure": {"host": {"relaxed_in": "r²SCAN+rVV10", "relaxed_by": "our DFT code", "cell": {"a": 3.173, "c": 12.436}, "sites": [["Mo", "2c", "1/3", "2/3", 0.25], ["S", "4f", "1/3", "2/3", 0.6249]], "starting_structure": "a measured one from the Crystallography Open Database"}, "defect_in_r²SCAN+rVV10": {"supercell_vectors_Å": [[9.52, 0.0, 0.0], [4.76, 8.244, 0.0], [0.0, 0.0, 12.436]], "the_16_nearest_atoms_from_the_guest_by_charge_Å": {"+1": [["Mo", -1.6, -0.92, 1.6], ["Mo", 1.61, -0.92, 1.6], ["Mo", 0.0, 1.86, 1.6], ["S", 0.0, 0.0, 3.13], ["S", 3.18, 0.0, 0.06], ["S", 1.59, 2.76, 0.06], ["S", 1.59, -2.76, 0.05], ["S", -1.59, -2.76, 0.06], ["S", -3.18, 0.0, 0.06], ["S", -1.59, 2.76, 0.05], ["S", -1.58, -0.91, -3.06], ["S", 0.0, 1.83, -3.05], ["S", 1.59, -0.91, -3.06], ["Mo", 0.01, -3.65, 1.62], ["Mo", -3.16, 1.83, 1.62], ["Mo", 3.17, 1.83, 1.62]], "0": [["Mo", 0.1, 1.79, 1.69], ["Mo", -1.5, -0.98, 1.69], ["Mo", 1.74, -1.02, 1.79], ["S", -1.5, 2.69, 0.15], ["S", -3.1, -0.07, 0.16], ["S", 1.7, 2.69, 0.16], ["S", -1.48, -2.83, 0.16], ["S", 0.1, -0.07, 3.23], ["S", 3.26, -0.08, 0.19], ["S", 1.7, -2.81, 0.18], ["S", 0.09, 1.77, -2.96], ["S", -1.5, -0.98, -2.96], ["S", 1.68, -0.98, -2.96], ["Mo", -3.06, 1.76, 1.72], ["Mo", 3.28, 1.76, 1.72], ["Mo", 0.12, -3.73, 1.72]], "-1, not settled": [["Mo", -1.56, -0.87, 1.76], ["Mo", 1.67, -0.88, 1.81], ["Mo", 0.03, 1.98, 1.84], ["S", -1.55, -2.7, 0.22], ["S", -3.14, 0.07, 0.22], ["S", 1.63, -2.69, 0.22], ["S", 3.21, 0.06, 0.23], ["S", -1.55, 2.82, 0.23], ["S", 1.62, 2.81, 0.24], ["S", 0.04, 0.08, 3.28], ["S", -1.54, -0.84, -2.89], ["S", 1.63, -0.85, -2.89], ["S", 0.04, 1.9, -2.89], ["Mo", 0.04, -3.59, 1.78], ["Mo", -3.13, 1.91, 1.78], ["Mo", 3.23, 1.91, 1.78]]}}}, "notes": {"on all the methods": ["Charges from +1 to −1 were calculated, in a supercell of 54 atoms whose images lie 9.5 Å apart. There, at one mean-value k-point, away from Γ, VASP relaxed 30 defect structures with PBEsol, and then, with r²SCAN+rVV10, the best at each charge that the defect held. A relaxation stops, often at its first step in the second functional, once it is predicted to gain under 4 meV more in the first or 8 meV in the second (16 after its first step), and that gain is counted. One that runs out of steps may have up to 50 meV left. The size correction (after Kumagai and Oba) uses a static permittivity of 5.8 to 14.8 by axis. That correction takes the crystal as uniform, and served for the search's comparisons of sites, structures and spins in PBEsol and r²SCAN+rVV10, and for relaxation energies. For the formation energies and levels it was then replaced, in each functional and supercell, by a like correction for a Gaussian charge in a stack of dielectric slabs, one for each layer, with 0.7 Å of vacuum between them and the same overall permittivities. That includes a dipole across the nearest gap between layers, whose size was matched to the far atoms' potentials. None of the tests against measurements used the slabs. Of the structures in PBEsol, 20 began from random distortions, at charges of +1, 0 and −1. Where PBEsol left other forms near the best there, the lowest few were relaxed in r²SCAN+rVV10 too. That stage found no clearly lower state that is counted.", "Only the nearest neighbours are listed, so longer bonds may be left out.", "Every value leaves out spin–orbit coupling, which in r²SCAN+rVV10 hardly changes the host's gap.", "The host was relaxed with its symmetry kept. On a coarser k-mesh that both codes took, VASP's gap with the supercell's PAW files differs from our DFT code's in HSE06 by +0.013 eV (+0.9%), and in DD-RSH-CAM by +0.011 eV (+0.7%).", "DD-RSH-CAM's share of exact exchange comes from the electronic permittivity in r²SCAN, and wasn't made self-consistent. Fitted to the screening in the random-phase approximation on r²SCAN's bands, its inverse range is 1.39 Å⁻¹.", "The search can still miss a lower structure. In 91 settled defects of a random sample, twelve further random starting structures at each charge that they held lowered the least energy at some Fermi level by over 0.1 eV in 11, in r²SCAN's first supercell. The median of those falls was 0.4 eV (17% of the gap), and the largest 1.9 eV. Counting unstable charges too, 27 of 424 states fell by over 0.1 eV. This record's values include no such further random structures.", "To scale any error here, 0.1 eV is 6.8% of this crystal's gap in HSE06. The tests and other runs of ours that the methods' notes cite mostly used earlier builds of the programs."], "on r²SCAN+rVV10": ["Unless it is said below, a deep level stays put while those edges move, so its depth changes by that edge's shift.", "With r²SCAN+rVV10, VASP also relaxed the states that are stable or nearly so in a larger supercell, of 114 atoms whose images lie 13.8 Å apart, and corrected them likewise. That changed their energies by −0.01 eV at +1, −0.01 eV at 0, +0.01 eV at 0 with the electron trapped and −0.04 eV at −1. In that cell they and the perfect crystal were last relaxed with four k-points in place of one, which by itself changed their energies by up to 0.01 eV, except that a state with a trapped or a widely spread carrier kept one, and takes that change from a state without it. The results include those changes, while the structures and the relaxation that follows a capture are the first cell's. Any other charge takes the change of the nearest one that was repeated without a trapped carrier.", "At a charge of +1, it has 3 Mo at 2.45 Å, where S had 3 Mo at 2.40 Å. At a charge of 0, with one unpaired electron and 59% of the atoms' spin on one Mo, it has 3 Mo at 2.47 to 2.69 Å, where S had 3 Mo at 2.40 Å. At a charge of −1, with two unpaired electrons and 77% of the atoms' spin on three Mo, it has 3 Mo at 2.51 to 2.70 Å, where S had 3 Mo at 2.40 Å.", "The atoms then move, by 1.6 amu^½ Å in mass-weighted distance, and give 0.18 eV to phonons, so the emission peaks at 0.85 eV. By the forces that set off that motion, the phonons' mean energy is 29 meV, and so the Huang–Rhys factor is 6.1. That makes the band 0.17 eV wide at half its height in the cold, and 0.24 eV at 300 K. The two states' parabolas cross 1.0 eV up, which is the classical barrier to capture without light. Any error in HSE06's gap passes into these energies. Stiff modes rule the phonons' mean energy, so the Huang–Rhys factor is a lower bound. In our tests of an earlier version of this method in GaN, emission peaks were 0.15 to 0.9 eV too low, or 4 to 26% of its gap.", "Each layer's mean position in its plane was held, since in a supercell one defect can make whole layers slide, as it couldn't in a large crystal. The spin isn't settled, since in the first supercell, with no unpaired electrons the charge of −1 lies only about 0.10 eV higher than with two.", "Cl₂ is taken as no richer than at 1000 K and 1 bar, and all else is at 0 K.", "The level (0/−1) lies inside r²SCAN's own conduction band, and would leave the gap if it moved with that edge to HSE06's. The level (0/−1) lies so near the conduction-band bottom that the charge −1 may not be stable.", "The chemical potentials rest on energies at 0 K in r²SCAN+rVV10, by our DFT code, of the elements, the host and any competing phases, each relaxed within its symmetry and searched for lower magnetic states in small cells. Those phases were picked from lists of known and predicted crystals by earlier calculations and learned potentials' estimates, so one may have been missed. Unmeasured cells that seem to be only the host with a little of the guest weren't counted.", "The formation energy depends only on the difference between the two chemical potentials, and other pairs may give the same.", "The potentials depend on a compound of which our lists have no measured structure. If it isn't really so stable, the defect would usually cost less."], "on HSE06": ["Our DFT code then relaxed the perfect cell and five of the defect's structures in HSE06, on the same lattice but without dispersion forces. The perfect cell's atoms moved by up to 0.02 Å, which gained 0.14 eV, and the defect's structures were given the same moves beforehand. The valence-band top and the gap of 1.35 eV are HSE06's by our DFT code for the crystal's own cell, whose atoms were relaxed likewise, but on a k-mesh and with its symmetry kept. That narrowed the gap by 0.13 eV.", "At each structure's end our DFT code searched for a lower electronic state, with the net spin free. The atoms were held in that search, so it can miss a state that is lower only once they have moved. For the states that count it found none more than 0.03 eV lower.", "With r²SCAN+rVV10, VASP also relaxed the states that are stable or nearly so in a larger supercell, of 114 atoms whose images lie 13.8 Å apart, and corrected them likewise. That changed their energies by −0.01 eV at +1, −0.01 eV at 0 and −0.04 eV at −1. In that cell they and the perfect crystal were last relaxed with four k-points in place of one, which by itself changed their energies by up to 0.01 eV, except that a state with a trapped or a widely spread carrier kept one, and takes that change from a state without it. HSE06 wasn't run in that cell, and its energies at those charges are given the same changes. Any other charge takes the change of the nearest one that was repeated without a trapped carrier. Where its own electron is spread and not trapped, that state takes the change of the one without it.", "As the Fermi level rises through the gap, the defect's charge goes from +1 to 0, then −1. (+1/0) lies 0.88 eV above the valence-band top and 0.47 eV below the conduction-band bottom. (0/−1) lies 1.30 eV above the valence-band top and 0.04 eV below the conduction-band bottom.", "At a charge of +1, it has 3 Mo at 2.44 Å, where S had 3 Mo at 2.39 Å. At a charge of 0, with one unpaired electron and 60% of the atoms' spin on one Mo, it has 3 Mo at 2.46 to 2.73 Å, where S had 3 Mo at 2.39 Å. At a charge of −1, with two unpaired electrons and 75% of the atoms' spin on three Mo, it has 3 Mo at 2.50 to 2.70 Å, where S had 3 Mo at 2.39 Å.", "The defect's own relaxation in HSE06 gained 0.00 eV at +1, 0.01 eV at 0 and 0.02 eV at −1.", "At a charge of 0 the defect can capture a hole from the valence-band top, which frees 0.88 eV. The atoms then move, by 1.8 amu^½ Å in mass-weighted distance, and give 0.29 eV to phonons, so the emission peaks at 0.59 eV. By the forces that set off that motion, the phonons' mean energy is 28 meV, and so the Huang–Rhys factor is 10. That makes the band 0.21 eV wide at half its height in the cold, and 0.30 eV at 300 K. The two states' parabolas cross 0.30 eV up, which is the classical barrier to capture without light. Any error in HSE06's gap passes into these energies. Stiff modes rule the phonons' mean energy, so the Huang–Rhys factor is a lower bound. This hybrid's light, as it's calculated here, wasn't checked against measurement.", "Each layer's mean position in its plane was held, since in a supercell one defect can make whole layers slide, as it couldn't in a large crystal.", "The level (0/−1) lies so near the conduction-band bottom that the charge −1 may not be stable."], "on DD-RSH-CAM": ["Our DFT code then relaxed the perfect cell and five of the defect's structures in DD-RSH-CAM, on the same lattice but without dispersion forces. The perfect cell's atoms moved by up to 0.02 Å, which gained 0.14 eV, and the defect's structures were given the same moves beforehand. The valence-band top and the gap of 1.38 eV are DD-RSH-CAM's by our DFT code for the crystal's own cell, whose atoms were relaxed likewise, but on a k-mesh and with its symmetry kept. That narrowed the gap by 0.11 eV. DD-RSH-CAM's share of exact exchange falls from 100% at short range to 8% at long range, which is the inverse of the crystal's electronic permittivity, and is half way between at 0.3 Å. Where a band edge is made of d levels whose shell isn't full, DD-RSH-CAM's gap can be far too wide: by 1 to 3 eV in the monoxides from MnO to NiO (Liu et al., 2020, J. Phys.: Condens. Matter 32, 015502). In our tests it is 0.7 eV too wide in TiO₂, whose shell is empty, and in LiCoO₂, whose cobalt has no moment, it is 6.5 eV where HSE06 gives 4.2.", "At each structure's end our DFT code searched for a lower electronic state, with the net spin free. The atoms were held in that search, so it can miss a state that is lower only once they have moved. For the states that count it found none more than 0.03 eV lower.", "With r²SCAN+rVV10, VASP also relaxed the states that are stable or nearly so in a larger supercell, of 114 atoms whose images lie 13.8 Å apart, and corrected them likewise. That changed their energies by −0.01 eV at +1, −0.01 eV at 0 and −0.04 eV at −1. In that cell they and the perfect crystal were last relaxed with four k-points in place of one, which by itself changed their energies by up to 0.01 eV, except that a state with a trapped or a widely spread carrier kept one, and takes that change from a state without it. DD-RSH-CAM wasn't run in that cell, and its energies at those charges are given the same changes. Any other charge takes the change of the nearest one that was repeated without a trapped carrier. Where its own electron is spread and not trapped, that state takes the change of the one without it.", "As the Fermi level rises through the gap, the defect's charge goes from +1 to 0, then −1. (+1/0) lies 0.87 eV above the valence-band top and 0.51 eV below the conduction-band bottom. (0/−1) lies 1.28 eV above the valence-band top and 0.10 eV below the conduction-band bottom.", "That puts (+1/0) 0.45 eV and (0/−1) 0.07 eV below HSE06's conduction-band bottom.", "At a charge of +1, it has 3 Mo at 2.44 Å, where S had 3 Mo at 2.39 Å. At a charge of 0, with one unpaired electron and 60% of the atoms' spin on one Mo, it has 3 Mo at 2.45 to 2.73 Å, where S had 3 Mo at 2.39 Å. At a charge of −1, with two unpaired electrons and 74% of the atoms' spin on three Mo, it has 3 Mo at 2.50 to 2.70 Å, where S had 3 Mo at 2.39 Å.", "The defect's own relaxation in DD-RSH-CAM gained 0.00 eV at +1, 0.01 eV at 0 and 0.02 eV at −1.", "At a charge of 0 the defect can capture a hole from the valence-band top, which frees 0.87 eV. The atoms then move, by 1.9 amu^½ Å in mass-weighted distance, and give 0.30 eV to phonons, so the emission peaks at 0.57 eV. By the forces that set off that motion, the phonons' mean energy is 28 meV, and so the Huang–Rhys factor is 11. That makes the band 0.21 eV wide at half its height in the cold, and 0.30 eV at 300 K. The two states' parabolas cross 0.28 eV up, which is the classical barrier to capture without light. Any error in DD-RSH-CAM's gap passes into these energies. Stiff modes rule the phonons' mean energy, so the Huang–Rhys factor is a lower bound. This hybrid's light, as it's calculated here, wasn't checked against measurement.", "Each layer's mean position in its plane was held, since in a supercell one defect can make whole layers slide, as it couldn't in a large crystal.", "The level (0/−1) lies so near the conduction-band bottom that the charge −1 may not be stable."]}, "run_times": ["HSE06 single point, with a search for lower states, in our DFT code, 2 runs (54 atoms): 9 to 13 s each on one H200.", "HSE06 relaxation, with a search for lower states, in our DFT code, 6 runs (54 atoms): 10 to 31 s each on one H200.", "HSE06 band edges of the host in our DFT code, 2 runs (6 atoms): 7 to 14 s each on 16 vCPUs (AMD EPYC, Intel Xeon).", "HSE06 relaxation of the host's own cell in our DFT code (6 atoms): 13 s on 8 vCPUs (AMD EPYC).", "DD-RSH-CAM single point, with a search for lower states, in our DFT code, 2 runs (54 atoms): 21 to 22 s each on one H200.", "DD-RSH-CAM relaxation, with a search for lower states, in our DFT code, 6 runs (54 atoms): 13 to 50 s each on one H200.", "DD-RSH-CAM band edges of the host in our DFT code, 2 runs (6 atoms): 8 to 22 s each on 16 vCPUs (AMD EPYC, Intel Xeon).", "DD-RSH-CAM relaxation of the host's own cell in our DFT code (6 atoms): 11 s on 8 vCPUs (AMD EPYC).", "HSE06 single point of a reference in our DFT code, 2 runs (2 to 32 atoms): 5 to 67 s each on 8 vCPUs (AMD EPYC).", "r²SCAN+rVV10 single point, with a search for lower states, in our DFT code, 4 runs (54 atoms): 63 to 140 s each on 8 vCPUs (AMD EPYC, Intel Xeon).", "r²SCAN+rVV10 single point of a reference in our DFT code, 2 runs (2 to 32 atoms): 4 to 9 s each on 8 vCPUs (AMD EPYC, Intel Xeon).", "G₀W₀ of the host in our DFT code (6 atoms): 5 s on 32 vCPUs (AMD EPYC).", "G₀W₀ of a doped supercell in our DFT code (54 atoms): 76 s on 16 vCPUs (Intel Xeon)."]}